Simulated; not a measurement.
{"formula": "La3CTe2", "space_group": "C2/c", "property": "relaxed structure and formation energy", "method": {"name": "r²SCAN+rVV10", "program": "dft"}, "notes": ["A learned potential took the relaxation's first steps, and DFT finished it. No distortion of lower symmetry was looked for, except any that an order of spins or orbitals brings, so the crystal may be unstable against one.", "The values with spin–orbit coupling rest on a further run, with no atom moved. All the others leave it out.", "The hull is built from a list of measured and predicted phases of these elements, in the same method. Most of those were relaxed by a learned potential and then loosely by DFT, which in a few left the potential's cell as it was.", "The states at the Fermi level are averaged over about 0.1 eV.", "A label such as La1 counts that element's sites, in the structure's order.", "Our list of phases has no other structure of this formula, so none was compared."], "values": {"formation_energy_eV_per_atom": -1.254, "energy_above_hull_meV_per_atom": 90, "cohesive_energy_eV_per_atom": 5.49, "band_gap_eV": 0.0, "states_at_fermi_level_per_eV_per_atom": 0.43, "unenhanced_sommerfeld_coefficient_mJ_per_K2_per_mol_of_atoms": 1.02, "density_g_per_cm3": 6.38, "volume_Å3_per_atom": 29.66, "magnetic_order": "none", "formation_energy_with_spin_orbit_eV_per_atom": -1.251, "band_gap_with_spin_orbit_eV": 0.0, "states_at_fermi_level_with_spin_orbit_per_eV_per_atom": 0.43, "dimensions_of_bonding": 3, "is_polar": false, "nearest_neighbours_Å": {"La–C": 2.49, "La–Te": 3.2}, "neighbours": {"La1": "1 C at 2.49 Å, 4 Te (2 at 3.20 and 2 at 3.21 Å) and 4 La (2 at 3.93 and 2 at 3.94 Å) [LaCTe₄ square pyramid]", "La2": "2 C at 2.72 and 2.74 Å (100° apart), 4 Te at 3.25 to 3.32 Å and 3 La (1 at 3.52, 1 at 3.93 and 1 at 3.94 Å) [LaC₂Te₄ octahedron, angles 77 to 106°]", "C": "5 La (1 at 2.49, 2 at 2.72 and 2 at 2.74 Å)", "Te": "6 La at 3.20 to 3.32 Å"}, "lowest_mixture_of_other_formulas": [{"formula": "La2C2Te", "space_group": "C2/m", "share_of_atoms": 0.417, "formation_energy_eV_per_atom": -1.01, "structure_is_from": "our own calculations"}, {"formula": "LaTe", "space_group": "Fm-3m", "share_of_atoms": 0.333, "formation_energy_eV_per_atom": -1.842, "structure_is_from": "the Materials Project"}, {"formula": "La2Te", "space_group": "I4/mmm", "share_of_atoms": 0.25, "formation_energy_eV_per_atom": -1.236, "structure_is_from": "Alexandria"}], "energy_above_that_mixture_meV_per_atom": 90}, "structure": {"cell": {"a": 14.189, "b": 6.369, "c": 8.227, "beta": 106.74}, "sites": [["La", "4e", 0, 0.0515, 0.25], ["La", "8f", 0.1295, 0.4986, 0.5659], ["C", "4e", 0, 0.4432, 0.25], ["Te", "8f", 0.1792, 0.0017, 0.0893]], "relaxed_in": "r²SCAN+rVV10", "before_relaxation": {"source": "a calculated one from the Alexandria database", "space_group": "C2/c", "cell": {"a": 14.242, "b": 6.399, "c": 8.233, "beta": 106.69}, "sites": [["La", "4e", 0, 0.0529, 0.25], ["La", "8f", 0.1291, 0.4988, 0.5657], ["C", "4e", 0, 0.4418, 0.25], ["Te", "8f", 0.1795, 0.0015, 0.0898]]}}, "notes_on_the_results": {"notes": ["Through its 1 C and 4 Te, La1 shares edges with 8 La, and corners with 8 La (La–Te–La 86 to 174°). Through its 2 C and 4 Te, La2 shares edges with 10 La, and corners with 8 La (La–Te/C–La 86 to 174°).", "The formation energy is relative to double hcp La, graphite and trigonal Te.", "No lower state came from starting with parallel spins."], "on_the_method": {"known_error": "On compounds with a large volume per atom in our tests, it missed measured formation enthalpies by 0.06 eV per atom and volumes by 1.7% on average. Its competing phases and elements may have used any of our builds. Put on one zero, their energies agreed within 0.13 meV per atom in nine of ten, but about one magnetic run in fifty ended in another state."}}, "run_times": {"relaxation_and_ground_state": ["The learned potential PET-MAD, first guess at the structure, which DFT may not use (12 atoms): 9 s on 4 vCPUs (Intel Xeon).", "r²SCAN+rVV10 single point (12 atoms, 30 k-points, spin-polarised): 54 s on 4 vCPUs (Intel Xeon).", "r²SCAN+rVV10 single point, 4 runs (12 atoms): from 7 s (96 k-points, spin-polarised, light settings) to 19 s (240 k-points) on 16 vCPUs, summing to 43 s.", "r²SCAN+rVV10 relaxation (12 atoms, 120 k-points, 5 steps): 23 s on 16 vCPUs (Intel Xeon).", "r²SCAN+rVV10 single point with band energies (12 atoms, 144 k-points, bands at 206 k-points): 45 s on 16 vCPUs (Intel Xeon).", "r²SCAN+rVV10 single point with density of states (12 atoms, 50 k-points, 400-point k-mesh for the density of states): 20 s on 16 vCPUs (Intel Xeon).", "r²SCAN+rVV10+SOC single point with density of states (12 atoms, 50 k-points, 400-point k-mesh for the density of states): 93 s on 16 vCPUs (Intel Xeon).", "Together these used 64 vCPU-minutes."]}}